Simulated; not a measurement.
{"formula": "Fe4Co8Ga3Si", "space_group": "R-3m", "property": "magnetic ground state among collinear orders", "method": {"name": "r²SCAN", "program": "dft", "known_error": "On metals of V to Ni other than oxides and halides in our tests, it told rightly whether a magnet has a net moment or is an antiferromagnet in 82 of 96, made strong magnets' net moments 14% too large on average, and gave moments to 13 of 22 that have no magnetic order. Its competing phases and elements may have used any of our builds. Put on one zero, their energies agreed within 0.13 meV per atom in nine of ten, but about one magnetic run in fifty ended in another state."}, "notes": ["The moments are spins alone, and a site's is that within a sphere whose radius is about 0.4 of its atom's shortest bond.", "A label such as Fe1 counts that element's sites, in the structure's order.", "The polarisation is averaged over about 0.1 eV.", "Moments that are too large can reverse the polarisation's sign, as they do in iron.", "In our tests r²SCAN made most magnetic metals' net moments too large, a few by over half. A weak moment can be several times too large, and even a large one may not be real."], "caution": "Some of these results are doubtful; see the notes after them.", "values": {"magnetic_order": "ferromagnetic", "kind_of_order_is_decided_in_this_method": true, "net_moment_μB_per_formula_unit": 21.14, "magnetisation_T": 1.37, "site_moments_μB": {"Fe1": 2.97, "Fe2": 2.96, "Co1": 1.37, "Co2": 1.31, "Co3": 1.36, "Co4": 1.37, "Ga1": -0.06, "Ga2": -0.06, "Si": -0.04}, "spin_polarisation_at_fermi_level_percent": 51, "list_of_orders": [{"order": "parallel spins", "energy_meV_per_magnetic_atom": 0}, {"order": "spins opposed in none of the Co2–Fe1 pairs at 2.40 Å, none of the Co4–Fe1 pairs at 2.42 Å, none of the Co1–Fe1 pairs at 2.43 Å, 1/4 of the Co3–Fe2 pairs at 2.45 Å and none of the Co2–Co4 pairs at 2.81 Å", "energy_meV_per_magnetic_atom": 46}, {"order": "spins opposed in all of the Co2–Fe1 pairs at 2.40 Å, none of the Co4–Fe1 pairs at 2.42 Å, none of the Co1–Fe1 pairs at 2.43 Å, none of the Co3–Fe2 pairs at 2.45 Å and none of the Co2–Co4 pairs at 2.81 Å", "energy_meV_per_magnetic_atom": 48}]}, "structure": {"cell": {"a": 3.994, "c": 39.173}, "sites": [["Fe", "6c", 0, 0, 0.125], ["Fe", "6c", 0, 0, 0.3752], ["Co", "6c", 0, 0, 0.063], ["Co", "6c", 0, 0, 0.1861], ["Co", "6c", 0, 0, 0.3124], ["Co", "6c", 0, 0, 0.4395], ["Ga", "3a", 0, 0, 0], ["Ga", "6c", 0, 0, 0.2496], ["Si", "3b", 0, 0, 0.5]], "relaxed_in": "r²SCAN", "starting_structure": "a calculated one from the Materials Project"}, "ground_state": {"method": "r²SCAN", "program": "dft", "energy_above_hull_meV_per_atom": 0}, "notes_on_the_results": {"notes": ["By their coarse meshes of k-points, the list's energies can be several meV off.", "This is the lowest state found from 47 collinear starts. The list's distances and energies, per Fe or Co atom, are from rougher runs with fewer k-points, on the structure relaxed from parallel spins. With the two compared states relaxed and with the full k-points, the best other state of short period (spins opposed in none of the Co2–Fe1 pairs at 2.40 Å, none of Co4–Fe1 at 2.42 Å, all of Co1–Fe1 at 2.43 Å, none of Co3–Fe2 at 2.45 Å and none of Co2–Co4 at 2.81 Å) lies 94 meV per Fe or Co atom higher. An order that turns over less often, as with two layers up and two down, or unevenly, as with one spin in four, lies closer to parallel spins, at +43 meV per Fe or Co atom with the full k-points, but isn't counted as the best other state. At least one more order whose period is longer than the shortest in its direction lies closer too, and isn't counted either. The list leaves out further states, from +99 up.", "It isn't a half-metal: the minority spin has a gap of 0.63 eV, but the Fermi level lies 0.08 eV below it."]}}